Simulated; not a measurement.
{"formula": "C9H4Ag2N2O3", "space_group": "C2/c", "property": "electric field gradients and quadrupole couplings", "method": {"name": "r²SCAN+rVV10", "program": "dft", "known_error": "In our tests on 74 crystals, 83 quadrupole couplings of various elements lay typically 10% from the measured ones, and within 25% four times in five, though small ones can be far off."}, "notes": ["The gradients are for atoms at rest. Vzz is the tensor's principal value of largest size. A coupling is the size of eQVzz/h, for the isotope's tabulated quadrupole moment Q (Stone, IAEA, INDC(NDS)-0833, 2021). A site's number counts its element's sites in the structure's order.", "Our tests had no ²H, and no ¹⁴N in a molecule. Where water or a CH₃, NH₃ or NH₄ group turns, a measured coupling is an average, and can be far smaller.", "The remaining notes are on the crystal's structure and ground state.", "r²SCAN+rVV10 puts Cu's and Ag's filled d levels too high, so such a compound's gap is typically 0.6 to 1.1 eV too narrow, and can close."], "caution": "Some of these results are doubtful; see the notes after them.", "structure": {"cell": {"a": 13.42, "b": 22.439, "c": 7.23, "beta": 112.33}, "sites": [["Ag", "4a", 0, 0, 0], ["Ag", "4e", 0, 0.1034, 0.25], ["Ag", "8f", 0.1731, 0.0378, 0.8471], ["C", "8f", 0.0251, 0.3793, 0.5117], ["C", "8f", 0.0368, 0.318, 0.5484], ["C", "8f", 0.0718, 0.4083, 0.0051], ["C", "8f", 0.109, 0.4137, 0.4988], ["C", "8f", 0.1352, 0.2916, 0.5782], ["C", "8f", 0.1392, 0.047, 0.5171], ["C", "8f", 0.2079, 0.079, 0.4893], ["C", "8f", 0.2072, 0.3864, 0.5262], ["C", "8f", 0.2199, 0.325, 0.5687], ["O", "8f", 0.0448, 0.1878, 0.077], ["O", "8f", 0.1148, 0.1054, 0.0288], ["O", "8f", 0.1244, 0.1854, 0.865], ["N", "8f", 0.0947, 0.1608, 0.9867], ["N", "8f", 0.1484, 0.4333, 0.0109], ["H", "8f", 0.0291, 0.2913, 0.9452], ["H", "8f", 0.099, 0.4611, 0.4702], ["H", "8f", 0.1448, 0.2445, 0.6128], ["H", "8f", 0.2025, 0.1953, 0.4028]], "relaxed_in": "r²SCAN+rVV10", "starting_structure": "a measured one from the Crystallography Open Database"}, "values": {"sites": {"Ag1": {"Vzz_1e21_V_per_m2": -22.6, "asymmetry": 0.2}, "Ag2": {"Vzz_1e21_V_per_m2": -2.08, "asymmetry": 0.47}, "Ag3": {"Vzz_1e21_V_per_m2": -4.01, "asymmetry": 0.75}, "C1": {"Vzz_1e21_V_per_m2": -2.08, "asymmetry": 0.01}, "C2": {"Vzz_1e21_V_per_m2": 3.56, "asymmetry": 0.33}, "C3": {"Vzz_1e21_V_per_m2": -3.86, "asymmetry": 0.09}, "C4": {"Vzz_1e21_V_per_m2": 2.79, "asymmetry": 0.16}, "C5": {"Vzz_1e21_V_per_m2": 3.49, "asymmetry": 0.14}, "C6": {"Vzz_1e21_V_per_m2": -4.05, "asymmetry": 0.06}, "C7": {"Vzz_1e21_V_per_m2": -3.39, "asymmetry": 0.1}, "C8": {"Vzz_1e21_V_per_m2": -1.92, "asymmetry": 0.94}, "C9": {"Vzz_1e21_V_per_m2": 3.47, "asymmetry": 0.26}, "O1": {"Vzz_1e21_V_per_m2": 21.4, "asymmetry": 0.75, "isotope": "17O", "quadrupole_coupling_size_MHz": 13.3, "highest_NQR_line_MHz": 3.66}, "O2": {"Vzz_1e21_V_per_m2": 22.1, "asymmetry": 0.5, "isotope": "17O", "quadrupole_coupling_size_MHz": 13.7, "highest_NQR_line_MHz": 3.93}, "O3": {"Vzz_1e21_V_per_m2": -21.0, "asymmetry": 0.95, "isotope": "17O", "quadrupole_coupling_size_MHz": 13.0, "highest_NQR_line_MHz": 3.47}, "N1": {"Vzz_1e21_V_per_m2": 0.78, "asymmetry": 0.36, "Vzz_axis": "towards a neighbouring O", "isotope": "14N", "quadrupole_coupling_size_MHz": 0.386, "highest_NQR_line_MHz": 0.324}, "N2": {"Vzz_1e21_V_per_m2": -6.44, "asymmetry": 0.22, "Vzz_axis": "towards a neighbouring C", "isotope": "14N", "quadrupole_coupling_size_MHz": 3.19, "highest_NQR_line_MHz": 2.56}, "H1": {"Vzz_1e21_V_per_m2": 2.79, "asymmetry": 0.05, "isotope": "2H", "quadrupole_coupling_size_MHz": 0.193, "highest_NQR_line_MHz": 0.147}, "H2": {"Vzz_1e21_V_per_m2": 2.82, "asymmetry": 0.08, "isotope": "2H", "quadrupole_coupling_size_MHz": 0.195, "highest_NQR_line_MHz": 0.15}, "H3": {"Vzz_1e21_V_per_m2": 2.85, "asymmetry": 0.05, "isotope": "2H", "quadrupole_coupling_size_MHz": 0.197, "highest_NQR_line_MHz": 0.15}, "H4": {"Vzz_1e21_V_per_m2": 2.81, "asymmetry": 0.06, "isotope": "2H", "quadrupole_coupling_size_MHz": 0.194, "highest_NQR_line_MHz": 0.149}}}, "ground_state": {"method": "r²SCAN+rVV10", "program": "dft", "energy_above_hull_meV_per_atom": 589, "magnetic_order": "none"}, "notes_on_the_results": {"notes": ["By Löwdin's projections, N1's p orbital along the axis of Vzz holds 0.98 electrons, and the two across it 1.07 each on average; N2's p orbital along the axis of Vzz holds 1.48 electrons, and the two across it 1.16 each on average. These counts move charge from anions to cations, so they compare only between sites with like neighbours, and to about 0.03 electron. In our tests such counts followed large changes of a gradient, but not always those of about 10%.", "Where the asymmetry is near 1, Vzz's sign and axis say little.", "The remaining notes are on the crystal's structure and ground state.", "The crystal's relaxation moved far from the starting structure."]}, "run_times": {"this_property": ["r²SCAN+rVV10 single point with electric field gradients (80 atoms, 45 k-points): 28 s on 16 vCPUs (AMD EPYC).", "r²SCAN+rVV10 single point (80 atoms, 45 k-points): 41 s on 16 vCPUs (AMD EPYC).", "Together these used 18 vCPU-minutes."]}}